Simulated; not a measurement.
{"formula": "SnVCl6", "space_group": "P-31c", "property": "electric field gradients and quadrupole couplings", "method": {"name": "r²SCAN+U+rVV10 (U = 1 eV on V)", "program": "dft", "known_error": "In our tests on 74 crystals, none a known magnet or with a U, 83 quadrupole couplings lay typically 10% from the measured ones, but small ones can be far off, and in four salts with nearly degenerate d orbitals Fe's Mössbauer splittings were mostly 1.6 to 3 times too large."}, "notes": ["The gradients are for atoms at rest. Vzz is the tensor's principal value of largest size. A coupling is the size of eQVzz/h, for the isotope's tabulated quadrupole moment Q (Stone, IAEA, INDC(NDS)-0833, 2021).", "Spin–orbit coupling is left out, which can move the gradients at and beside Sn. In our tests it moved some heavy elements' by next to nothing, and Bi's in Bi₂Se₃ by over half.", "The gradients are those of the magnetic state, whose order, uneven filling of the orbitals or slight distortion can give a site a gradient or an asymmetry that the structure's symmetry forbids. Where it makes a site's atoms differ, the largest is given. An NQR line leaves out the hyperfine field of that order, which would split it.", "The remaining notes are on the crystal's structure and ground state.", "In our tests on five chlorides and bromides, the gap in r²SCAN with a U was up to 1.5 eV too narrow.", "r²SCAN+U+rVV10 can choose the wrong magnetic order, or give one to a crystal that really has none."], "caution": "The crystal's structure or ground state is in some doubt; see the notes after the results.", "values": {"sites": {"Sn": {"Vzz_1e21_V_per_m2": 1.32, "asymmetry": 0.09}, "V": {"Vzz_1e21_V_per_m2": 0.32, "asymmetry": 0.06, "isotope": "51V", "quadrupole_coupling_size_MHz": 0.406, "highest_NQR_line_MHz": 0.087}, "Cl": {"Vzz_1e21_V_per_m2": 15.1, "asymmetry": 0.73, "Vzz_axis": "towards a neighbouring Sn", "isotope": "35Cl", "quadrupole_coupling_size_MHz": 29.8, "highest_NQR_line_MHz": 16.2}}}, "structure": {"cell": {"a": 6.274, "c": 11.708}, "sites": [["Sn", "2a", 0, 0, 0.25], ["V", "2c", "1/3", "2/3", 0.25], ["Cl", "12i", 0.0177, 0.3333, 0.1312]], "relaxed_in": "r²SCAN+U+rVV10 (U = 1 eV on V)", "starting_structure": "a guess, made by putting other elements into another crystal's structure, and relaxing or resizing it with learned potentials"}, "ground_state": {"method": "r²SCAN+U+rVV10", "program": "dft", "energy_above_hull_meV_per_atom": 0, "magnetic_order": "antiferromagnetic"}, "notes_on_the_results": {"notes": ["By Löwdin's projections, Cl's p orbital along the axis of Vzz holds 1.63 electrons, and the two across it 1.89 each on average. These counts move charge from anions to cations, so they compare only between sites with like neighbours, and to about 0.03 electron. In our tests such counts followed large changes of a gradient, but not always those of about 10%.", "The remaining notes are on the crystal's structure and ground state.", "A non-collinear magnetic order, of which none was calculated, is likely to be lower."]}, "run_times": {"this_property": ["r²SCAN+U+rVV10 single point with electric field gradients (32 atoms, 72 k-points, spin-polarised): 57 s on 16 vCPUs (Intel Xeon).", "r²SCAN+U+rVV10 single point (32 atoms, 72 k-points, spin-polarised): 1.7 min on 16 vCPUs (Intel Xeon).", "Together these used 42 vCPU-minutes."]}}